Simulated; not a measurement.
{"formula": "Y5AuIn4", "space_group": "P4/mmm", "property": "Mössbauer parameters", "of": {"nucleus": "197Au"}, "method": {"name": "r²SCAN", "program": "dft", "known_error": "Those of linear gold(I) were 11 to 38% too small, and those of square-planar gold(III) up to 1.9 mm/s off, most of all where the measured one is near zero. These runs use the DFT code's usual PAW data, as the ground state did."}, "notes": ["The hyperfine field rests on the calculated magnetic order, leaves out its orbital and dipolar parts, which can be as large, and isn't given as a value. It has hardly been tested at this nucleus, and may be several times off.", "Spin–orbit coupling is left out, which can move the gradients at and beside Au and In. In our tests it moved some heavy elements' by next to nothing, and Bi's in Bi₂Se₃ by over half.", "The gradients are those of the magnetic state, whose order, uneven filling of the orbitals or slight distortion can give a site a gradient or an asymmetry that the structure's symmetry forbids.", "The line was fitted to shifts from −1.47 to +2.45 mm/s, so one outside that range may be further off."], "caution": "The crystal's structure or ground state is in some doubt; see the notes after the results.", "structure": {"cell": {"a": 3.557, "c": 20.431}, "sites": [["Y", "1a", 0, 0, 0], ["Y", "2g", 0, 0, 0.2064], ["Y", "2g", 0, 0, 0.4125], ["Au", "1d", 0.5, 0.5, 0.5], ["In", "2h", 0.5, 0.5, 0.1035], ["In", "2h", 0.5, 0.5, 0.3098]], "relaxed_in": "r²SCAN", "starting_structure": "a calculated one from the Alexandria database"}, "values": {"sites": {"Au": {"isomer_shift_mm_per_s": null, "quadrupole_splitting_mm_per_s": 0.84, "Vzz_1e21_V_per_m2": 7.95, "asymmetry": 0, "Vzz_axis": "along c", "contact_hyperfine_field_T": null}}}, "ground_state": {"method": "r²SCAN", "program": "dft", "energy_above_hull_meV_per_atom": 27, "magnetic_order": "ferrimagnetic", "kind_of_order_is_decided_in_this_method": false}, "notes_on_the_results": {"notes": ["The parameters are for atoms at rest. Velocities are for the γ ray of 77.3 keV. The splitting has the sign of eQVzz, for the ground level's tabulated quadrupole moment Q of +547 mb (Stone, IAEA, INDC(NDS)-0833, 2021).", "At Au the isomer shift comes out as +6.10 mm/s.", "At Au the calculation gives a contact hyperfine field of size 1.2 T.", "By Löwdin's projections in the DFT code, Au's d orbitals hold 9.59 electrons, and dxy + dx²−y² − (dxz + dyz)/2 − dz² is −0.01, with z along the axis of Vzz. These counts move charge from anions to cations, so they compare only between sites with like neighbours, and to about 0.03 electron. A positive imbalance makes Vzz more positive, but uneven p orbitals, which aren't counted, often outweigh it.", "The isomer shift is against a source in Pt, from the density at the nucleus by a straight line that is fitted to the measured shifts of 12 sites. It misses those by nearly a fifth of their range, so the shift isn't given as a value.", "The remaining notes are on the crystal's structure and ground state.", "The magnetic order is undecided, since the lowest states are too close to rank with confidence. DFT often gives a metal weak moments that the real one lacks, so this one's may not be real."]}, "run_times": {"this_property": ["r²SCAN single point with electric field gradients (10 atoms, 1,536 k-points, spin-polarised): 2.6 min on 16 vCPUs (Intel Xeon).", "r²SCAN single point with electric field gradients on a coarser k-mesh as a check (10 atoms, 784 k-points, spin-polarised): 3.7 min on 4 vCPUs (Intel Xeon).", "r²SCAN single point (10 atoms, 392 k-points, spin-polarised): 61 s on 16 vCPUs (AMD EPYC).", "Together these used 72 vCPU-minutes."]}}